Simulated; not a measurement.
{"material": "ZrO2 with Ge on 6.25% of the cation sites, with the dopants in quasi-random arrangement 2, stress-free", "wanted": "its permittivity, stiffness and piezoelectric constants", "series": ["ZrO2 with 2 Ge on cation sites, in a cell of 32 formula units, stress-free: the dopants' arrangement changes", "ZrO2 with 2 X on cation sites, in a cell of 32 formula units, with the dopants in quasi-random arrangement 2, stress-free: the element X changes", "ZrO2 with n Ge on cation sites, in a cell of 32 formula units, with the dopants in quasi-random arrangement 2, stress-free: the number n changes"], "method": "Plane-wave PAW DFT in our DFT code, at 0 K, in a neutral periodic cell of 32 formula units, Zr30Ge2O64, with a smooth cutoff centred at 570 eV (510 in HSE06). Structures were searched with the learned potential PET-MAD, and relaxed on the forces of r²SCAN+rVV10. The cations are in one fixed quasi-random arrangement. The search for the tetragonal phase leans against forms in which Hf and Zr lose their eighth bond, so such a form can lie lower. The cell's edges are relaxed and its angles held, but for the monoclinic one. Values in r²SCAN, PBEsol, LDA and HSE06 are each relaxed again in that functional, on its own lattice. Gaps are between the last filled and the first empty level on four k-points that include Γ, after a search for lower electronic states. Optical permittivities and Born charges are by perturbation theory, on k-points that our DFT code refines. The ions' harmonic response, the stiffness and the Berry phases are by finite differences on the k-point (¼, ¼, ¼), and in HSE06 on those four points.", "definitions": "Permittivities are relative and at fixed strain, stiffnesses are at fixed field, and piezoelectric constants are the proper ones. All are those of one domain, with no part from moving walls, hopping defects or a change of phase. Axes 1, 2 and 3 are x, y and z, which lie along or near each cell's a, b and c. In the polar phase a is the long axis, and c points along the polarisation as counted from the fluorite structure. The tetragonal phase has a cell like the fluorite's, and its fourfold axis is that of its largest shift, which is usually a. d33f is along c, with the plane across it clamped. A mean is a third of the trace. The effective polar frequency is that at which one vibration with all the Born charges' strength would give the ions' part of the permittivity. The shifts are means along axis 3, for a field or a strain along it, and linearity is tested only there. Coordinations are Hoppe's effective ones.", "known_errors": ["Mean errors of r²SCAN+rVV10 against measurements at room temperature, with marks that were set beforehand: monoclinic and polar fluorites' static permittivity, 17% on 4 values (mark 25%); bulk yttria-stabilised zirconia's static permittivity, 21% on 4 values (mark 20%) and 44% on 1 change with doping, which misses; doped tetragonal and cubic films' static permittivity, 41% on 6 values (mark 25%), which misses; yttria-stabilised zirconia's optical permittivity, 9% on 1 value (mark 10%).", "For HfO2 and its alloys alone, the sizes were off by these amounts: static permittivity −31 to +145% (8 values).", "For ZrO2 and its alloys alone, the sizes were off by these amounts: static permittivity −11 to +27% (6 values); optical permittivity +9% (1 value).", "Laboratories differ by up to about half on these permittivities. Stiffnesses, piezoelectric constants, strained films and uncompensated vacancies weren't checked against measurements.", "Against denser k-meshes, in one or two doped cells, the semilocal permittivities, stiffnesses and e33 moved by 0.2% at most, and the shears' e by under 2%, but the one k-point splits tetragonal HfO2's two equal principal values by up to 6%.", "In 16 polar cells VASP, along our DFT code's patterns of shifts, differed on average by 2.9% in the ions' part of ε33, 3.7% in e33 and 0.6% in C33.", "In 3 doped hafnias, the standard deviation between two or three quasi-random arrangements was 0 to 2% in the monoclinic phase's mean static permittivity, 1 to 5% in the polar one's, 18 to 39% in the tetragonal one's and 7 to 43% in e33.", "In 5 doped zirconias, the standard deviation between two or three quasi-random arrangements was 0 to 1% in the monoclinic phase's mean static permittivity, 1 to 10% in the polar one's, 2 to 7% in the tetragonal one's and 3 to 32% in e33."], "phases": {"polar orthorhombic (Pca2₁)": {"mean_static_permittivity": {"r²SCAN+rVV10": 26.3, "r²SCAN": 27.2, "PBEsol": 27.4, "LDA": 25.5, "HSE06": 26.2}, "static_permittivity_11_22_33": {"r²SCAN+rVV10": [20.4, 27.9, 30.5], "r²SCAN": [20.7, 29.1, 31.8], "PBEsol": [21.6, 29.6, 31.0], "LDA": [20.5, 27.3, 28.7], "HSE06": [20.1, 27.9, 30.6]}, "mean_optical_permittivity": {"r²SCAN+rVV10": 5.01, "r²SCAN": 4.98, "PBEsol": 5.48, "LDA": 5.46, "HSE06": 4.64}, "e33_C_per_m2": {"r²SCAN+rVV10": -1.97, "r²SCAN": -1.83, "PBEsol": -1.85, "LDA": -2.02, "HSE06": -1.79}, "e31_C_per_m2": {"r²SCAN+rVV10": -2.32, "r²SCAN": -2.56, "PBEsol": -2.2, "LDA": -1.73, "HSE06": -2.66}, "e32_C_per_m2": {"r²SCAN+rVV10": -2.26, "r²SCAN": -2.19, "PBEsol": -2.13, "LDA": -2.08, "HSE06": -2.06}, "e15_C_per_m2": {"r²SCAN+rVV10": -0.37, "r²SCAN": -0.44, "PBEsol": -0.37, "LDA": -0.26, "HSE06": -0.49}, "e24_C_per_m2": {"r²SCAN+rVV10": 0.6, "r²SCAN": 0.59, "PBEsol": 0.66, "LDA": 0.69, "HSE06": 0.49}, "d33_pm_per_V": {"r²SCAN+rVV10": -2.9, "r²SCAN": -2.4, "PBEsol": -2.7, "LDA": -3.5, "HSE06": -2.4}, "d31_pm_per_V": {"r²SCAN+rVV10": -5.2, "r²SCAN": -7.0, "PBEsol": -5.0, "LDA": -2.4, "HSE06": -8.1}, "d32_pm_per_V": {"r²SCAN+rVV10": -3.4, "r²SCAN": -2.9, "PBEsol": -3.3, "LDA": -3.4, "HSE06": -2.2}, "d15_pm_per_V": {"r²SCAN+rVV10": -5.6, "r²SCAN": -7.8, "PBEsol": -5.8, "LDA": -3.4, "HSE06": -9.5}, "d24_pm_per_V": {"r²SCAN+rVV10": 7.2, "r²SCAN": 7.1, "PBEsol": 8.6, "LDA": 8.5, "HSE06": 5.6}, "d33f_pm_per_V": {"r²SCAN+rVV10": -5.24, "r²SCAN": -4.87, "PBEsol": -5.1, "LDA": -5.36, "HSE06": -4.65}, "C11_C22_C33_GPa": {"r²SCAN+rVV10": [316, 378, 377], "r²SCAN": [291, 378, 378], "PBEsol": [309, 364, 364], "LDA": [352, 382, 376], "HSE06": [281, 393, 389]}, "C23_C13_C12_GPa": {"r²SCAN+rVV10": [127, 95, 126], "r²SCAN": [128, 86, 118], "PBEsol": [124, 97, 125], "LDA": [131, 115, 146], "HSE06": [131, 78, 115]}, "C44_C55_C66_GPa": {"r²SCAN+rVV10": [81, 67, 109], "r²SCAN": [79, 57, 101], "PBEsol": [77, 64, 105], "LDA": [81, 75, 116], "HSE06": [83, 53, 101]}, "Hill_bulk_and_shear_moduli_GPa": {"r²SCAN+rVV10": [195, 97], "r²SCAN": [187, 91], "PBEsol": [191, 92], "LDA": [210, 100], "HSE06": [186, 92]}, "gap_eV": {"r²SCAN+rVV10": 4.11, "r²SCAN": 4.13, "PBEsol": 3.48, "LDA": 3.5, "HSE06": 5.33}, "lattice_constants_A": {"r²SCAN+rVV10": [5.291, 5.037, 5.07], "r²SCAN": [5.312, 5.047, 5.084], "PBEsol": [5.276, 5.029, 5.06], "LDA": [5.226, 4.994, 5.02], "HSE06": [5.299, 5.031, 5.07]}, "what_explains_them_in_r²SCAN+rVV10": {"volume_per_cation_site_A3": 33.78, "density_g_per_cm3": 6.0, "by_element": {"Ge": {"coordination": 5.8, "bond_A": 1.935, "bader_charge_e": 2.51, "mean_born_charge_e": 4.53, "shift_against_O_pm_per_MV_per_cm": 0.36, "shift_against_O_pm_per_percent_of_strain": -0.42}, "Zr": {"coordination": 6.5, "bond_A": 2.137, "bader_charge_e": 2.69, "mean_born_charge_e": 5.36, "shift_against_O_pm_per_MV_per_cm": 1.12, "shift_against_O_pm_per_percent_of_strain": -1.4}, "O": {"coordination": 3.2, "bond_A": 2.119, "bader_charge_e": -1.34, "mean_born_charge_e": -2.65}}, "largest_shear_stress_that_the_held_shape_leaves_GPa": 0.5, "anions'_mean_polar_shift_A": 0.239, "effective_polar_frequency_per_cm": 295, "ions'_part_of_the_permittivity_33": {"linear": 25.5, "between fields of ±1 MV/cm": 25.6}, "with_the_ions_clamped": {"e33_C_per_m2": 0.59, "C33_GPa": 432}, "ions'_part_of_e33_C_per_m2": {"linear": -2.56, "between strains of ±0.5%": -2.56}}}, "tetragonal (P4₂/nmc)": {"mean_static_permittivity": {"r²SCAN+rVV10": 43.3, "r²SCAN": 50.0, "PBEsol": 46.5, "LDA": 37.7, "HSE06": 49.1}, "static_permittivity's_principal_values": {"r²SCAN+rVV10": [18.3, 52.8, 58.9], "r²SCAN": [18.2, 60.0, 71.8], "PBEsol": [19.6, 57.3, 62.6], "LDA": [19.8, 45.6, 47.6], "HSE06": [18.4, 56.3, 72.7]}, "mean_optical_permittivity": {"r²SCAN+rVV10": 5.05, "r²SCAN": 5.02, "PBEsol": 5.52, "LDA": 5.52, "HSE06": 4.69}, "Hill_bulk_and_shear_moduli_GPa": {"r²SCAN+rVV10": [197, 65]}, "gap_eV": {"r²SCAN+rVV10": 4.27, "r²SCAN": 4.3, "PBEsol": 3.62, "LDA": 3.61, "HSE06": 5.45}, "lattice_constants_A": {"r²SCAN+rVV10": [5.216, 5.065, 5.065], "r²SCAN": [5.24, 5.076, 5.076], "PBEsol": [5.196, 5.056, 5.056], "LDA": [5.128, 5.02, 5.02], "HSE06": [5.221, 5.059, 5.059]}, "share_of_Hf_and_Zr_with_eight_bonds_of_those_that_vacancies_allow": {"r²SCAN+rVV10": 0.87, "r²SCAN": 0.87, "PBEsol": 0.87, "LDA": 0.87, "HSE06": 0.87}, "what_explains_them_in_r²SCAN+rVV10": {"volume_per_cation_site_A3": 33.46, "density_g_per_cm3": 6.058, "by_element": {"Ge": {"coordination": 5.4, "bond_A": 1.902, "bader_charge_e": 2.51, "mean_born_charge_e": 4.35, "shift_against_O_pm_per_MV_per_cm": 1.08}, "Zr": {"coordination": 6.4, "bond_A": 2.142, "bader_charge_e": 2.7, "mean_born_charge_e": 5.42, "shift_against_O_pm_per_MV_per_cm": 2.1}, "O": {"coordination": 3.1, "bond_A": 2.119, "bader_charge_e": -1.34, "mean_born_charge_e": -2.67}}, "largest_shear_stress_that_the_held_shape_leaves_GPa": 0.3, "anions'_mean_tetragonal_shift_along_a_b_c_A": [0.3, 0.02, 0.02], "effective_polar_frequency_per_cm": 221, "ions'_part_of_the_permittivity_33": {"linear": 50.6, "between fields of ±1 MV/cm": 50.7}}}, "monoclinic (P2₁/c)": {"mean_static_permittivity": {"r²SCAN+rVV10": 19.8, "r²SCAN": 20.2, "PBEsol": 20.6, "LDA": 19.5, "HSE06": 19.5}, "static_permittivity's_principal_values": {"r²SCAN+rVV10": [16.2, 20.6, 22.7], "r²SCAN": [16.6, 21.0, 23.1], "PBEsol": [17.0, 21.4, 23.4], "LDA": [16.1, 20.3, 22.2], "HSE06": [16.3, 20.1, 22.2]}, "mean_optical_permittivity": {"r²SCAN+rVV10": 4.85, "r²SCAN": 4.83, "PBEsol": 5.28, "LDA": 5.27, "HSE06": 4.5}, "Hill_bulk_and_shear_moduli_GPa": {"r²SCAN+rVV10": [218, 86]}, "gap_eV": {"r²SCAN+rVV10": 4.03, "r²SCAN": 4.05, "PBEsol": 3.42, "LDA": 3.4, "HSE06": 5.23}, "lattice_constants_A": {"r²SCAN+rVV10": [5.341, 5.129, 5.151], "r²SCAN": [5.358, 5.143, 5.159], "PBEsol": [5.321, 5.118, 5.155], "LDA": [5.268, 5.078, 5.126], "HSE06": [5.34, 5.133, 5.14]}, "what_explains_them_in_r²SCAN+rVV10": {"angles_deg": [90.0, 90.0, 98.8], "volume_per_cation_site_A3": 34.87, "density_g_per_cm3": 5.813, "by_element": {"Ge": {"coordination": 5.7, "bond_A": 1.931, "bader_charge_e": 2.51, "mean_born_charge_e": 4.54, "shift_against_O_pm_per_MV_per_cm": 0.8}, "Zr": {"coordination": 6.6, "bond_A": 2.134, "bader_charge_e": 2.68, "mean_born_charge_e": 5.29, "shift_against_O_pm_per_MV_per_cm": 0.58}, "O": {"coordination": 3.3, "bond_A": 2.12, "bader_charge_e": -1.34, "mean_born_charge_e": -2.62}}, "effective_polar_frequency_per_cm": 346, "ions'_part_of_the_permittivity_33": {"linear": 15.7, "between fields of ±1 MV/cm": 15.8}}}}, "changes": {"from": "ZrO2 with Ge on 6.25% of the cation sites, stress-free", "the polar phase's mean static permittivity": {"r²SCAN+rVV10": -0.7, "r²SCAN": -0.9, "PBEsol": -0.6, "LDA": -0.4, "HSE06": -0.9, "methods_agree_on_the_sign": "yes"}, "the polar phase's e33, in C/m²": {"r²SCAN+rVV10": -0.08, "r²SCAN": -0.08, "PBEsol": -0.09, "LDA": -0.08, "HSE06": -0.07, "methods_agree_on_the_sign": "yes"}, "the polar phase's d33 with its plane clamped, in pm/V": {"r²SCAN+rVV10": -0.28, "r²SCAN": -0.28, "PBEsol": -0.32, "LDA": -0.27, "HSE06": -0.25, "methods_agree_on_the_sign": "yes"}, "the tetragonal phase's mean static permittivity": {"r²SCAN+rVV10": 4.0, "r²SCAN": 5.5, "PBEsol": 5.1, "LDA": 4.2, "HSE06": 5.8, "methods_agree_on_the_sign": "yes"}, "the monoclinic phase's mean static permittivity": {"r²SCAN+rVV10": 0.1, "r²SCAN": -0.1, "PBEsol": 0.1, "LDA": 0.1, "HSE06": 0.3, "methods_agree_on_the_sign": "too close to tell"}}, "r²SCAN+rVV10_structure_of_the_polar_phase": {"cell_A": [[10.582, 0.0, 0.0], [0.0, 10.074, 0.0], [0.0, 0.0, 10.141]], "fractional_positions": {"Ge": "0.9623 0.9996 0.9862; 0.0283 0.7514 0.7440", "Zr": "0.9859 0.9856 0.5136; 0.0212 0.7628 0.2536; 0.9861 0.4981 0.9992; 0.9884 0.4928 0.4953; 0.0141 0.2614 0.7497; 0.0116 0.2466 0.2440; 0.7577 0.9945 0.7529; 0.7731 0.9912 0.2520; 0.7332 0.7560 0.9971; 0.7350 0.7560 0.5027; 0.7653 0.4989 0.7456; 0.7683 0.4923 0.2518; 0.7372 0.2632 0.9998; 0.7375 0.2568 0.5002; 0.4866 0.9935 0.0014; 0.4886 0.9912 0.5003; 0.5088 0.7572 0.7499; 0.5178 0.7573 0.2511; 0.4823 0.4908 0.0038; 0.4845 0.4905 0.4986; 0.5148 0.2624 0.7520; 0.5176 0.2577 0.2504; 0.2648 0.9975 0.7500; 0.2695 0.9894 0.2534; 0.2316 0.7588 0.0012; 0.2366 0.7579 0.5057; 0.2629 0.4923 0.7507; 0.2614 0.4890 0.2488; 0.2334 0.2505 0.9992; 0.2335 0.2567 0.4973", "O": "0.8393 0.8922 0.9008; 0.8956 0.8491 0.6520; 0.8682 0.8534 0.3835; 0.9100 0.8779 0.1283; 0.9315 0.6218 0.8249; 0.8177 0.5882 0.5675; 0.9337 0.5922 0.3223; 0.8206 0.5975 0.0764; 0.8634 0.3715 0.8711; 0.8878 0.3568 0.6215; 0.8649 0.3547 0.3720; 0.8881 0.3601 0.1210; 0.9298 0.1020 0.8323; 0.8195 0.0871 0.5766; 0.9342 0.0900 0.3351; 0.8233 0.0997 0.0771; 0.6017 0.8914 0.8719; 0.6367 0.8912 0.6248; 0.6183 0.8931 0.3754; 0.6454 0.8914 0.1250; 0.6796 0.6618 0.8198; 0.5668 0.6569 0.5731; 0.6830 0.6569 0.3256; 0.5671 0.6571 0.0725; 0.6125 0.3983 0.8751; 0.6372 0.3935 0.6253; 0.6157 0.3911 0.3763; 0.6375 0.3945 0.1258; 0.6814 0.1627 0.8248; 0.5699 0.1577 0.5746; 0.6861 0.1574 0.3225; 0.5711 0.1599 0.0726; 0.3535 0.8631 0.8754; 0.3859 0.8590 0.6256; 0.3678 0.8525 0.3768; 0.3965 0.8579 0.1243; 0.4255 0.5946 0.8273; 0.3197 0.5923 0.5761; 0.4323 0.5887 0.3198; 0.3145 0.5903 0.0733; 0.3615 0.3570 0.8761; 0.3849 0.3570 0.6254; 0.3632 0.3566 0.3751; 0.3860 0.3548 0.1261; 0.4313 0.0957 0.8228; 0.3172 0.0891 0.5699; 0.4371 0.0909 0.3238; 0.3199 0.0907 0.0744; 0.0816 0.8865 0.8918; 0.1341 0.8840 0.6418; 0.1183 0.8943 0.3875; 0.1570 0.8729 0.1430; 0.1752 0.6674 0.8164; 0.0645 0.6584 0.5843; 0.1804 0.6500 0.3380; 0.0728 0.6498 0.0841; 0.1123 0.3985 0.8712; 0.1369 0.3933 0.6208; 0.1112 0.3862 0.3702; 0.1349 0.3803 0.1209; 0.1814 0.1616 0.8204; 0.0705 0.1534 0.5778; 0.1833 0.1571 0.3188; 0.0639 0.1312 0.0659"}}, "run_times": ["one phase's search with PET-MAD, and its r²SCAN+rVV10 relaxations in our DFT code, 3 runs (96 atoms): 203 to 246 s each on 4 vCPUs (AMD EPYC).", "one phase's search with PET-MAD, and its r²SCAN+rVV10 relaxations in our DFT code, 3 runs (96 atoms): 278 to 413 s each on 8 vCPUs (AMD EPYC).", "r²SCAN+rVV10 relaxations and responses to fields and strains, for 3 phases, in our DFT code (96 atoms): 3,507 s on 8 vCPUs (AMD EPYC).", "the phases relaxed again in r²SCAN, in our DFT code, with steps from PET-MAD (96 atoms): 154 s on 4 vCPUs (AMD EPYC).", "r²SCAN relaxations and responses to fields and strains, for 3 phases, in our DFT code (96 atoms): 1,945 s on 8 vCPUs (AMD EPYC).", "the phases relaxed again in PBEsol, in our DFT code, with steps from PET-MAD (96 atoms): 119 s on 4 vCPUs (AMD EPYC).", "PBEsol relaxations and responses to fields and strains, for 3 phases, in our DFT code (96 atoms): 1,314 s on 8 vCPUs (AMD EPYC).", "the phases relaxed again in LDA, in our DFT code, with steps from PET-MAD (96 atoms): 146 s on 4 vCPUs (AMD EPYC).", "LDA relaxations and responses to fields and strains, for 3 phases, in our DFT code (96 atoms): 1,617 s on 8 vCPUs (AMD EPYC).", "HSE06 relaxations and responses to fields and strains, for 3 phases, in our DFT code (96 atoms): 342 s on one H200."]}